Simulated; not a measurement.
{"formula": "MgAlO(PO4)", "space_group": "P2_1/c", "property": "electric field gradients and quadrupole couplings", "method": {"name": "r²SCAN", "program": "dft", "known_error": "In our tests on 74 crystals, 83 quadrupole couplings of various elements lay typically 10% from the measured ones, and within 25% four times in five, though small ones can be far off."}, "notes": ["The gradients are for atoms at rest. Vzz is the tensor's principal value of largest size. A coupling is the size of eQVzz/h, for the isotope's tabulated quadrupole moment Q (Stone, IAEA, INDC(NDS)-0833, 2021). A site's number counts its element's sites in the structure's order.", "The remaining notes are on the crystal's structure and ground state.", "The gap in r²SCAN is typically 20 to 30% too narrow, by our tests."], "values": {"sites": {"Mg": {"Vzz_1e21_V_per_m2": 0.67, "asymmetry": 0.17, "isotope": "25Mg", "quadrupole_coupling_size_MHz": 3.21, "highest_NQR_line_MHz": 0.958}, "Al": {"Vzz_1e21_V_per_m2": 1.6, "asymmetry": 0.28, "Vzz_axis": "at 88° to its shortest bond (to O)", "isotope": "27Al", "quadrupole_coupling_size_MHz": 5.67, "highest_NQR_line_MHz": 1.67}, "P": {"Vzz_1e21_V_per_m2": 1.61, "asymmetry": 0.03}, "O1": {"Vzz_1e21_V_per_m2": 9.15, "asymmetry": 0.48, "isotope": "17O", "quadrupole_coupling_size_MHz": 5.67, "highest_NQR_line_MHz": 1.63}, "O2": {"Vzz_1e21_V_per_m2": 9.19, "asymmetry": 0.36, "isotope": "17O", "quadrupole_coupling_size_MHz": 5.69, "highest_NQR_line_MHz": 1.66}, "O3": {"Vzz_1e21_V_per_m2": -3.9, "asymmetry": 0.52, "isotope": "17O", "quadrupole_coupling_size_MHz": 2.41, "highest_NQR_line_MHz": 0.69}, "O4": {"Vzz_1e21_V_per_m2": 10.5, "asymmetry": 0.13, "isotope": "17O", "quadrupole_coupling_size_MHz": 6.52, "highest_NQR_line_MHz": 1.95}, "O5": {"Vzz_1e21_V_per_m2": 10.6, "asymmetry": 0.1, "isotope": "17O", "quadrupole_coupling_size_MHz": 6.54, "highest_NQR_line_MHz": 1.96}}}, "structure": {"cell": {"a": 7.125, "b": 10.326, "c": 5.262, "beta": 90.31}, "sites": [["Mg", "4e", 0.0204, 0.1426, 0.0928], ["Al", "4e", 0.3597, 0.1705, 0.6758], ["P", "4e", 0.2208, 0.5936, 0.913], ["O", "4e", 0.0896, 0.685, 0.0598], ["O", "4e", 0.1164, 0.5397, 0.6797], ["O", "4e", 0.2712, 0.2099, 0.9727], ["O", "4e", 0.2781, 0.0166, 0.5916], ["O", "4e", 0.3957, 0.6672, 0.828]], "relaxed_in": "r²SCAN", "starting_structure": "a calculated one from the Materials Project"}, "ground_state": {"method": "r²SCAN", "program": "dft", "energy_above_hull_meV_per_atom": 2, "magnetic_order": "none"}, "notes_on_the_results": {"notes": ["By Löwdin's projections, Al's p orbital along the axis of Vzz holds 0.39 electrons, and the two across it 0.39 each on average. These counts move charge from anions to cations, so they compare only between sites with like neighbours, and to about 0.03 electron. In our tests an imbalance of under 0.2 electron followed the gradient poorly."]}, "run_times": {"this_property": ["r²SCAN single point with electric field gradients (32 atoms, 108 k-points): 9 s on 16 vCPUs (AMD EPYC).", "r²SCAN single point (32 atoms, 108 k-points): 16 s on 16 vCPUs (AMD EPYC).", "Together these used 6.7 vCPU-minutes."]}}